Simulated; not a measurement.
{"formula": "Bi3InO6", "space_group": "R-3", "property": "Seebeck coefficient against doping and temperature", "of": {"carriers": "electrons"}, "method": {"name": "Boltzmann equation at a constant relaxation time, on HSE06's bands with spin–orbit coupling, as our own script fitted them to its levels and r²SCAN's", "program": "The DFT code and BoltzTraP2 26.3.1", "known_error": "In our only tests with gaps over 1 eV in r²SCAN, on three oxides and TiCoSb, whose gaps reach 2.2 eV, it fell short of all 14 measured coefficients, typically by a third."}, "notes": ["BoltzTraP2 interpolated the bands from 96 k-points that symmetry leaves distinct, and misses further points near the edges by about 3 meV.", "Each mass is that of one parabolic band with as many electrons and the same conductivity or Seebeck coefficient.", "The values without an axis are for grains of all orientations side by side.", "While one sign of carrier conducts, the coefficient depends on how the relaxation time changes with energy, and not on its length. The second set of values has scattering in proportion to the density of states, which in doped crystals missed measurements by more, nearly always falling short, and sometimes had the wrong sign.", "The highest power factor is sought among the dopings of 10¹⁷ to 10²¹ per cm³ that give the coefficient the carriers' own sign, and leave the Fermi level within 0.5 eV of the gap.", "Doping only moves the Fermi level in the static crystal's bands, which is crude at 10²¹ per cm³. Phonon drag and polarons are left out, and whether the crystal can be so doped or so heated isn't calculated.", "The remaining notes are on the crystal's structure and ground state.", "With spin–orbit coupling a gap in r²SCAN is usually too narrow, so it needn't be nearer the real one than the gap without."], "values": {"net_doping_per_cm3": [1e+18, 1e+19, 1e+20, 1e+21], "seebeck_coefficient_microvolt_per_K": {"300 K": [-614, -416, -223, -83], "600 K": [-708, -510, -314, -136], "900 K": [-757, -559, -361, -172]}, "seebeck_coefficient_with_scattering_by_density_of_states_microvolt_per_K": {"300 K": [-566, -368, -172, -30], "600 K": [-648, -450, -255, -93], "900 K": [-707, -509, -313, -136]}, "seebeck_coefficient_by_axis_microvolt_per_K": {"a": {"300 K": [-601, -403, -210, -80], "600 K": [-702, -504, -309, -142], "900 K": [-760, -562, -365, -180]}, "c": {"300 K": [-660, -462, -266, -89], "600 K": [-722, -524, -325, -124], "900 K": [-750, -552, -353, -152]}}, "conductivity_over_relaxation_time_1e18_per_ohm_m_s": {"300 K": [0.012, 0.12, 1.2, 9.6], "600 K": [0.01, 0.1, 0.99, 8.5], "900 K": [0.0085, 0.085, 0.84, 7.5]}, "conductivity_over_relaxation_time_by_axis_1e18_per_ohm_m_s": {"a": {"300 K": [0.014, 0.14, 1.4, 9.2], "600 K": [0.011, 0.11, 1.0, 8.6], "900 K": [0.009, 0.09, 0.88, 8.0]}, "c": {"300 K": [0.0082, 0.083, 0.89, 10], "600 K": [0.0088, 0.088, 0.88, 8.2], "900 K": [0.0075, 0.075, 0.74, 6.6]}}, "fermi_level_above_the_conduction_band_bottom_eV": {"300 K": [-0.12, -0.06, 0.0, 0.11], "600 K": [-0.31, -0.19, -0.06, 0.09], "900 K": [-0.51, -0.33, -0.15, 0.05]}, "conductivity_mass_in_electron_masses": {"300 K": [2.3, 2.3, 2.3, 2.9], "600 K": [2.8, 2.8, 2.9, 3.3], "900 K": [3.3, 3.3, 3.4, 3.8]}, "seebeck_mass_in_electron_masses": {"300 K": [2.6, 2.6, 2.5, 2.9], "600 K": [2.6, 2.6, 2.6, 2.7], "900 K": [2.6, 2.6, 2.6, 2.5]}, "highest_power_factor_over_relaxation_time_1e10_W_per_m_K2_s": {"300 K": 7.1, "600 K": 16, "900 K": 22}, "doping_at_that_power_factor_per_cm3": {"300 K": 4e+20, "600 K": 7e+20, "900 K": 1e+21}, "seebeck_coefficient_at_that_power_factor_microvolt_per_K": {"300 K": -130, "600 K": -160, "900 K": -175}, "gap_of_these_bands_eV": 3.12}, "structure": {"cell": {"a": 10.328, "c": 10.747}, "sites": [["Bi", "18f", 0.05, 0.2572, 0.2031], ["In", "3a", 0, 0, 0], ["In", "3b", 0, 0, 0.5], ["O", "18f", 0.0201, 0.1725, 0.8715], ["O", "18f", 0.0563, 0.2018, 0.3936]], "relaxed_in": "r²SCAN", "starting_structure": "a calculated one from the Alexandria database"}, "ground_state": {"method": "r²SCAN", "program": "dft", "energy_above_hull_meV_per_atom": 59, "magnetic_order": "none"}, "notes_on_the_results": {"notes": ["The bands are r²SCAN's, corrected by a fit to HSE06's own levels at 36 k-points. Near the edges the fit misses a point that is left out of it by about 4 meV, on average.", "The bands have a gap of 3.11 eV, against a gap of 2.49 eV in r²SCAN with spin–orbit coupling.", "Within 0.3 eV of their bottom, the conduction bands have minima at the zone-boundary point k = (0, 1, 0.5) (one valley) and at a point near k = (0.9, −0.55, 0.1) (6 valleys, 0.28 eV higher). Here k is in the reciprocal axes of the conventional cell. Valleys with a barrier of under 15 meV between them count as one.", "The remaining notes are on the crystal's structure and ground state.", "Without spin–orbit coupling, a wide gap in r²SCAN of an oxide of Bi is typically within about 10% of the measured edge of absorption."]}, "run_times": {"this_property": ["r²SCAN+SOC single point with band energies, 6 runs (20 atoms, 54 k-points): from 83 s (bands at 7 k-points) to 4.4 min (bands at 50 k-points) on 16 vCPUs, summing to 14 min.", "Gaussian-process model of a hybrid's correction to the bands, 3 runs: 1 to 2 s each on 4 vCPUs (Intel Xeon), summing to 4 s.", "HSE06+SOC single point with band energies, 5 runs (20 atoms, 3×3×3 k-mesh, bands at 6 k-points, light settings): 4.9 to 13 min each on 32 vCPUs, summing to 37 min.", "BoltzTraP2, band interpolation and Boltzmann transport (20 atoms, 11 bands, 96 irreducible k-points): 4 s on 4 vCPUs (Intel Xeon).", "BoltzTraP2, band interpolation and search for valleys (20 atoms, 11 bands, 96 irreducible k-points): 2 s on 4 vCPUs (Intel Xeon).", "Together these used 24 vCPU-hours."]}}